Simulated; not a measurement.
{"conductor": "Ta (bcc)", "boundary": "Σ19 (532)[-111] symmetric tilt boundary", "disorientation_deg": 46.8, "series": ["The resistance of grain boundaries in Ta (bcc): symmetric tilt about [-111]", "The resistance of the Σ19 (532)[-111] symmetric tilt boundary in cubic conductors"], "method": "Landauer transmission at zero bias between two semi-infinite perfect crystals, from plane-wave PAW DFT in our DFT code, in r²SCAN, PBEsol, LAK (the meta-GGA of Lebeda, Aschebrock and Kümmel) and PBEsol+SOC (with spin–orbit coupling), all on one structure. The junction's potential comes from a slab of 101 atoms, with about 15 Å or more of each crystal, k-points that span 38 Å or more, a Gaussian smearing of 0.1 eV and no search for lower electronic states. Each crystal's potential comes from a bulk run of its own. The plane waves fade out smoothly around 330 eV in r²SCAN, 300 eV in PBEsol, 570 eV in LAK and 300 eV in PBEsol+SOC. The conductance per area, G, is averaged over the electrons' energies at 300 K, with the atoms at rest, and is summed over 404 inequivalent k-points in r²SCAN, which the program refined. With G₁ and G₂ the perfect crystals' ballistic conductances, the specific resistance is 1/G − (1/G₁ + 1/G₂)/2, a formula that takes the arriving electrons' directions to be randomised. 1 fΩ m² is 10⁻¹⁵ Ω m². In r²SCAN, PBEsol, LAK and PBEsol+SOC we left out the program's second self-consistent run, at 300 K and on refined k-points.", "structure_found_by": "The clean boundary is flat, ordered and at 0 K. 4,527 trials on interatomic potentials, ranked by the learned potential PET-MAD, proposed its forms. r²SCAN relaxed the best in a periodic bicrystal, whose boundaries are about 12 Å apart, and this is the lowest that ended soundly, or the simplest that ties with it. It was then set between two perfect crystals at r²SCAN's lattice, which were held at the offset of that bicrystal's grains, and r²SCAN relaxed the 24 Å between them again, in a slab with about 7 Å or more of each.", "tests": "On 15 ordered grain boundaries in 11 conductors, 25 Å of each crystal in the slab changed the resistance by at most 0.5%. Relaxing a region about 10 Å thicker around each of those boundaries changed its resistance by at most 2%. As a second code, SIESTA with TBtrans repeated 200 of our smaller ordered boundaries in PBEsol, on the same structures and by the same formula. Of those, 95 had a guest, and 183 were drawn at random. It gave no result on 2 more. Our DFT code's whole resistance differed from SIESTA's by a median 1.3%, and by at most 20%.", "lab_check": "This method missed its lab check. As a share of what measured polycrystals show for each boundary crossed, which is itself uncertain by up to twofold, the median resistance of clean coincidence boundaries was about 90% in Al, 20% in Cu and 20% in Ni. Against less certain measurements it was about 50% in Au and 80% in Mo. Aluminium's coherent twin resisted 9 times as much as in its one measurement, in each of two programs. Earlier studies by this method missed too, as real boundaries in bulk metals resisted more than the calculated ones.", "doubts": ["Some of these results are doubtful; see the notes after them."], "results": {"r²SCAN": {"specific_resistance_fOhm_m2": 0.662, "conductance_per_fOhm_m2": 0.8055, "perfect_crystal's_ballistic_conductance_per_fOhm_m2": 1.72, "percent_of_channels_reflected": 53.3, "program's_estimate_of_the_k_sum's_error_in_the_conductance_percent": 0.9}, "PBEsol": {"specific_resistance_fOhm_m2": 0.622, "conductance_per_fOhm_m2": 0.843, "perfect_crystal's_ballistic_conductance_per_fOhm_m2": 1.77, "percent_of_channels_reflected": 52.4, "program's_estimate_of_the_k_sum's_error_in_the_conductance_percent": 0.9}, "LAK": {"specific_resistance_fOhm_m2": 0.715, "conductance_per_fOhm_m2": 0.7555, "perfect_crystal's_ballistic_conductance_per_fOhm_m2": 1.64, "percent_of_channels_reflected": 54.0, "program's_estimate_of_the_k_sum's_error_in_the_conductance_percent": 0.7}, "PBEsol+SOC": {"specific_resistance_fOhm_m2": 0.632, "conductance_per_fOhm_m2": 0.8335, "perfect_crystal's_ballistic_conductance_per_fOhm_m2": 1.76, "percent_of_channels_reflected": 52.7, "program's_estimate_of_the_k_sum's_error_in_the_conductance_percent": 0.9}}, "range_across_methods_as_percent_of_their_mean": 14.2, "resistivity_that_one_such_boundary_across_a_line_every_10_nm_would_add_uOhm_cm": {"r²SCAN": 6.62, "PBEsol": 6.22, "LAK": 7.15, "PBEsol+SOC": 6.32}, "copper_calculated_likewise": {"boundary": "Σ5 (210)[001] symmetric tilt boundary", "specific_resistance_fOhm_m2": {"r²SCAN": 0.142, "PBEsol": 0.14, "LAK": 0.146}, "this_boundary's_over_that": {"r²SCAN": 4.7, "PBEsol": 4.4, "LAK": 4.9}}, "the_boundary": {"about": "In r²SCAN, for the clean boundary in the periodic bicrystal. A bond joins atoms within 3.99 Å. An atom is disturbed if its neighbours lie, as a root mean square, over a tenth of the shortest bond from their places in either grain. The grains are distorted even in their middles, so the bicrystal's two boundaries interact. ", "lattice_constants_A": [3.305, 3.305, 3.305], "energy_J_m2": 1.001, "excess_volume_A3_per_A2": 0.07, "repeat's_area_A2": 33.7, "the_boundary's_plane_is": "no mirror or glide plane", "disturbed_atoms_per_nm2": 32.7, "net_bonds_missing_per_nm2": 0.0, "shortest_distances_A": {"bicrystal": {"Ta–Ta": 2.63}, "bulk": {"Ta–Ta": 2.86}}}, "its_electrons": {"method": "r²SCAN", "percent_reflected_at_0.15_eV_below_the_Fermi_level_at_it_and_0.15_eV_above": [53, 53, 54], "least_and_most_Bader_charge_e": {"between_the_crystals": {"Ta": [-0.16, 0.11]}, "in_the_lower_crystal": {"Ta": -0.01}}}, "structure": {"repeat_in_the_plane_A": [[2.8621, 0.0, 0.0], [-0.954, 11.7619, 0.0]], "lower_crystal": {"fills_the_heights_below_A": 0.069, "vectors_A": [[2.8621, 0.0, 0.0], [-0.954, 11.7619, 0.0], [0.0, -4.6429, 0.5361]], "atoms_A": [["Ta", 1.171, 2.5, 6.234]]}, "atoms_between_A": [["Ta", 2.125, 6.533, 0.331], ["Ta", 2.105, 1.886, 0.865], ["Ta", 1.183, 8.997, 1.427], ["Ta", 1.168, 4.38, 1.943], ["Ta", 0.199, 11.458, 2.489], ["Ta", 0.223, 6.855, 3.034], ["Ta", 0.171, 2.194, 3.518], ["Ta", -0.729, 9.284, 4.141], ["Ta", 2.116, 4.708, 4.612], ["Ta", 2.076, -0.022, 5.128], ["Ta", 1.194, 7.18, 5.78], ["Ta", 1.124, 2.515, 6.125], ["Ta", 0.254, 9.565, 6.916], ["Ta", 0.214, 5.02, 7.285], ["Ta", 0.108, 0.265, 7.698], ["Ta", 2.154, 7.458, 8.558], ["Ta", 2.098, 2.82, 8.718], ["Ta", 1.287, 9.816, 9.851], ["Ta", 1.178, 5.247, 9.983], ["Ta", 1.038, 0.531, 10.167], ["Ta", 0.248, 7.549, 11.299], ["Ta", 0.222, 3.003, 11.309], ["Ta", 2.382, 0.598, 12.547], ["Ta", 2.23, 5.253, 12.732], ["Ta", -0.28, 9.844, 12.882], ["Ta", 0.86, 2.842, 13.995], ["Ta", 0.83, 7.45, 14.147], ["Ta", 1.589, 0.202, 15.019], ["Ta", 1.667, 5.001, 15.492], ["Ta", 1.717, 9.524, 15.812], ["Ta", 2.591, 2.462, 16.578], ["Ta", -0.205, 7.139, 16.947], ["Ta", -0.264, 11.693, 17.577], ["Ta", 0.728, 4.651, 18.12], ["Ta", 0.756, 9.233, 18.577], ["Ta", 1.659, 2.151, 19.192], ["Ta", 1.703, 6.811, 19.696], ["Ta", 1.674, 11.409, 20.229], ["Ta", -0.228, 4.33, 20.786], ["Ta", -0.212, 8.95, 21.302], ["Ta", 0.722, 1.838, 21.841], ["Ta", 0.749, 6.49, 22.384], ["Ta", 0.739, 11.119, 22.908], ["Ta", 1.682, 4.006, 23.463], ["Ta", 1.689, 8.647, 23.997]], "upper_crystal": {"fills_the_heights_above_A": 24.26, "vectors_A": [[-2.8621, 0.0, 0.0], [0.954, -11.7619, 0.0], [0.0, 4.6429, 0.5361]], "atoms_A": [["Ta", 0.737, 9.262, 18.631]]}}, "notes_on_the_results": {"doubts": ["The bicrystal in which it was searched was distorted even in its grains' middles, so thicker grains may have another form."]}, "run_times": ["r²SCAN relaxation between two leads, in our DFT code (71 atoms): 16 s on one H100.", "r²SCAN transmission in our DFT code (101 atoms): 85 s on one H100.", "PBEsol transmission in our DFT code (101 atoms): 90 s on one H100.", "LAK transmission in our DFT code (101 atoms): 103 s on one H100.", "PBEsol+SOC transmission in our DFT code (101 atoms): 468 s on one H100."]}